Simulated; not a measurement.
{"formula": "Ba4Pd3Au", "space_group": "Pmm2", "property": "electric field gradients and quadrupole couplings", "method": {"name": "r²SCAN", "program": "our DFT code", "known_error": "These runs use's own PAW data, which differ from the ground state's."}, "notes": ["The gradients are for atoms at rest. Vzz is the tensor's principal value of largest size. A coupling is the size of eQVzz/h, for the isotope's tabulated quadrupole moment Q (Stone, IAEA, INDC(NDS)-0833, 2021). A site's number counts its element's sites in the structure's order.", "Spin–orbit coupling is left out, which can move the gradients at and beside Au. In our tests it moved some heavy elements' by next to nothing, and Bi's in Bi₂Se₃ by over half."], "caution": "Some of these results are doubtful; see the notes after them.", "structure": {"cell": {"a": 4.433, "b": 4.766, "c": 11.913}, "sites": [["Ba", "1a", 0, 0, 0], ["Ba", "1b", 0, 0.5, 0.2825], ["Ba", "1c", 0.5, 0, 0.5047], ["Ba", "1d", 0.5, 0.5, 0.7692], ["Pd", "1a", 0, 0, 0.7109], ["Pd", "1b", 0, 0.5, 0.5658], ["Pd", "1c", 0.5, 0, 0.2086], ["Au", "1d", 0.5, 0.5, 0.0675]], "relaxed_in": "r²SCAN", "starting_structure": "a calculated one from the Alexandria database"}, "values": {"sites": {"Ba1": {"Vzz_1e21_V_per_m2": -2.02, "asymmetry": 0.07, "isotope": "137Ba", "quadrupole_coupling_size_MHz": 11.5, "highest_NQR_line_MHz": 5.77}, "Ba2": {"Vzz_1e21_V_per_m2": -1.79, "asymmetry": 0.33, "isotope": "137Ba", "quadrupole_coupling_size_MHz": 10.2, "highest_NQR_line_MHz": 5.2}, "Ba3": {"Vzz_1e21_V_per_m2": -4.21, "asymmetry": 0.83, "isotope": "137Ba", "quadrupole_coupling_size_MHz": 24.0, "highest_NQR_line_MHz": 13.3}, "Ba4": {"Vzz_1e21_V_per_m2": -4.4, "asymmetry": 0.52, "isotope": "137Ba", "quadrupole_coupling_size_MHz": 25.1, "highest_NQR_line_MHz": 13.1}, "Pd1": {"Vzz_1e21_V_per_m2": 6.7, "asymmetry": 0.5, "isotope": "105Pd", "quadrupole_coupling_size_MHz": 107, "highest_NQR_line_MHz": 30.7}, "Pd2": {"Vzz_1e21_V_per_m2": 6.96, "asymmetry": 0.54, "isotope": "105Pd", "quadrupole_coupling_size_MHz": 111, "highest_NQR_line_MHz": 31.7}, "Pd3": {"Vzz_1e21_V_per_m2": 5.21, "asymmetry": 0.69, "isotope": "105Pd", "quadrupole_coupling_size_MHz": 83.1, "highest_NQR_line_MHz": 23.1}, "Au": {"Vzz_1e21_V_per_m2": 20.0, "asymmetry": 0.29, "Vzz_axis": "along a", "isotope": "197Au", "quadrupole_coupling_size_MHz": 264, "highest_NQR_line_MHz": 134}}}, "ground_state": {"method": "r²SCAN", "program": "our DFT code", "energy_above_hull_meV_per_atom": 3, "magnetic_order": "none"}, "notes_on_the_results": {"notes": ["By Löwdin's projections in our DFT code, Au's d orbitals hold 9.70 electrons, and dxy + dx²−y² − (dxz + dyz)/2 − dz² is 0.00, with z along the axis of Vzz. These counts move charge from anions to cations, so they compare only between sites with like neighbours, and to about 0.03 electron. A positive imbalance makes Vzz more positive, but uneven p orbitals, which aren't counted, often outweigh it.", "The gradient at Pd1, Pd2 and Pd3 is what is left of large parts that cancel. In our repeats of gradients over 0.3 × 10²¹ V/m² that passed our other checks, our DFT code's and VASP's sizes differed by over a quarter at 3 of 36 sites of Pd.", "The gradient at Au is less sure than the known error says. Those of linear gold(I) were 11 to 38% too small, and those of square-planar gold(III) up to 1.9 mm/s off, most of all where the measured one is near zero.", "At Ba1, Ba2, Ba3, Ba4, Pd1, Pd2 and Pd3, a coarser mesh of k-points may change the gradient by up to a quarter, or by 0.04 × 10²¹ V/m² where it is small.", "Where the asymmetry is near 1, Vzz's sign and axis say little."]}, "run_times": {"this_property": ["Our DFT code, r²SCAN single point with electric field gradients (8 atoms, 1,560 k-points): 2.3 min on 4 vCPUs (Intel Xeon).", "Our DFT code, r²SCAN single point with electric field gradients on a coarser k-mesh as a check (8 atoms, 720 k-points): 1.9 min on 4 vCPUs (Intel Xeon).", "Our DFT code, r²SCAN single point (8 atoms, 336 k-points): 49 s on 4 vCPUs (AMD EPYC).", "Together these used 20 vCPU-minutes."]}}